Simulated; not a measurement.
{"formula": "Pb2MgFeO6", "space_group": "R3", "property": "Bader charges", "method": {"name": "r²SCAN+U (U = 2.5 eV on Fe), with Bader's analysis of the density", "program": "our DFT code", "known_error": "In our tests on over 100 crystals, our DFT code's and VASP's mean charges of an element differed by 0.01 e in the median, and by about 0.3 e at most, in perchlorates, where our DFT code's match a calculation with all the electrons."}, "notes": ["Sites are numbered by element in the order of the structure's list, and are given only where an element's atoms differ by 0.05 e or more.", "A Bader charge is not an oxidation state: in a salt it's usually smaller, and in an alloy it also counts how the atoms share the space.", "Our own script averages the atoms' charges, and gives any maximum of the density on a bond between two like atoms of a non-metal or metalloid to those atoms.", "Electrons between the atoms, as in an electride, count as an atom's unless the density has a maximum there.", "The values leave out spin–orbit coupling.", "The remaining notes are on the crystal's structure and ground state.", "r²SCAN+U can choose the wrong magnetic order, or give one to a crystal that really has none."], "caution": "The crystal's structure or ground state is in some doubt; see the notes after the results.", "structure": {"cell": {"a": 5.456, "c": 14.334}, "sites": [["Pb", "3a", 0, 0, 0], ["Pb", "3a", 0, 0, 0.4912], ["Mg", "3a", 0, 0, 0.2158], ["Fe", "3a", 0, 0, 0.7128], ["O", "9b", 0.0486, 0.3572, 0.2833], ["O", "9b", 0.0734, 0.7269, 0.7793]], "relaxed_in": "r²SCAN+U (U = 2.5 eV on Fe)", "starting_structure": "a calculated one from the Alexandria database"}, "values": {"mean_charges_e": {"Pb": 1.89, "Mg": 1.76, "Fe": 1.91, "O": -1.24}, "charges_of_unlike_sites_e": {"Pb1": 2.07, "Pb2": 1.71}, "mean_basin_volumes_Å3": {"Pb": 15.8, "Mg": 4.8, "Fe": 7.8, "O": 13.2}}, "ground_state": {"method": "r²SCAN+U", "program": "our DFT code", "energy_above_hull_meV_per_atom": 73, "magnetic_order": "antiferromagnetic"}, "notes_on_the_results": {"notes": ["The remaining notes are on the crystal's structure and ground state.", "The crystal comes out as a metal with its U, which suits insulators: a U favours moments, and an order of charges or orbitals that would open a gap can be missed."]}, "run_times": {"this_property": ["Our DFT code, r²SCAN+U single point with Bader charges (20 atoms, 392 k-points, spin-polarised): 78 s on 16 vCPUs (Intel Xeon)."]}}